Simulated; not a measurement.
{"film": "amorphous Ga–Zn oxide (Ga:Zn = 2:1)", "defect": "none", "method": "Plane-wave PAW DFT in VASP 6.6.1, with the potentials In_d, Ga_d_GW, Zn, O and H, at 450 eV, in a periodic amorphous cell of about 72 metal atoms, made self-consistent at the one k-point (¼, ¼, ¼). Each run begins with a rough one in PBEsol, which in a charged cell gives a BRMIX warning, as it starts from neutral atoms. Every run is a single point at a structure that r²SCAN relaxed in our DFT code, in a cell that a learned potential had quenched. The O K edge is the absorption of X-rays by one O's 1s electron, in the dipole approximation, as the mean of three polarisations. The cell is made self-consistent, without spin, with a whole 1s electron or half of one taken from that O and from the cell, in the meta-GGA r²SCAN or LAK. With that density held, the empty levels are found at four special k-points. A line's energy is its level, plus the cost in total energy of the whole hole in the same functional, plus one constant for each method, which puts crystalline ZnO's highest peak at 537.6 eV, the median of seven published spectra, which span 1.1 eV. Lines are Gaussians, 1 eV wide at half height, and there are no vibrations or excitations of a second electron. Everything is for 528 to 548 eV. The edge is where the cross-section first reaches 0.25 Mb, the mean energy is weighted by it, and a peak is a maximum that stands out by 3% of the highest. An initial-state shift is the depth of r²SCAN's 1s level with no hole, less the mean in the perfect cell. The O were drawn at random. In, Ga and Zn count as bonded to O within 2.65, 2.35 and 2.5 Å, and to H within 2.45, 2.2 and 2.25, and H to O within 1.3.", "film's_making": "The film is modelled by 8 cubic, periodic and stoichiometric cells of 168 atoms, with no surface and no hydrogen of their own. A learned potential cooled each from a melt, at 10 K/ps from 1,900 to 700 K, at no pressure. r²SCAN relaxed the cells to zero pressure, though a cube keeps a shear stress of about 1 GPa, and aged them: it put a vacancy (neutral, and +2) or a proton at each O, or a hydride beside each metal atom, relaxed, undid that and relaxed again, and kept any form that was over 0.04 eV lower with no O–O or metal–metal bond. A wider search can still find lower ones. A sputtered or ALD film isn't made so, and its structure may differ.", "known_errors": "At three sites in r²SCAN with a whole hole, a 3×3×3 mesh in place of the four k-points changed the cross-section by 1% on average, and moved the edge and peaks by at most 0.1 eV, though a faint peak can come or go. No larger cell was tried, and no second code has repeated a spectrum.", "lab_check": "Six measured peaks of crystalline β-Ga₂O₃, In₂O₃ and Mg(OH)₂ were compared with our nearest ones. On the scale that we had fixed beforehand, from the highest peaks of ZnO and MgO, r²SCAN's with a whole hole were 1.0 eV off on average, or 30% of the peaks' spacing, which misses our bar of 15%. That matched different peaks of MgO, so after seeing the spectra we set the scale here on ZnO alone. On it the miss is 0.5 eV (15%) with a whole hole in either functional, which is no fresh test. Half a hole does as well on the oxides, but gives no separate first peak in the hydroxide. The heights weren't checked, and we found no measured spectrum of a film like these or of a defect.", "series": "O K edges: perfect cells of amorphous Ga–Zn oxide (Ga:Zn = 2:1)", "cell": {"name": "cell 7", "atoms": "Ga48 Zn24 O96", "side_Å": 12.9, "film's_density_g/cm³": 5.08}, "atoms": [{"O": "atom 129", "neighbours_(and_how_many_O_each_metal_has)": "Ga at 1.85 Å (4 O), Ga at 1.86 Å (4 O), Ga at 1.98 Å (4 O)", "initial-state_shift_in_r²SCAN_eV": 0.58, "cross-section_in_Mb_at_every_0.5_eV_from_528_eV": {"r²SCAN, whole hole": "0.00 0.00 0.00 0.00 0.00 0.00 0.00 0.01 0.04 0.10 0.30 0.65 0.93 1.13 1.18 1.06 0.94 0.82 0.76 0.75 0.83 0.97 0.93 0.79 0.75 0.65 0.52 0.47 0.43 0.40 0.36 0.30 0.29 0.31 0.33 0.31 0.27 0.27 0.31 0.35 0.36"}, "peaks_in_eV_(and_Mb)": {"r²SCAN, whole hole": "534.8 (1.19), 538.6 (0.99), 545.0 (0.33)", "r²SCAN, half a hole": "536.2 (1.05), 538.8 (1.24)", "LAK, whole hole": "534.8 (1.19), 538.6 (0.93), 545.0 (0.32)"}, "edge_eV": {"r²SCAN, whole hole": 532.91, "r²SCAN, half a hole": 532.9, "LAK, whole hole": 532.87}, "mean_energy_eV": {"r²SCAN, whole hole": 538.73, "r²SCAN, half a hole": 539.22, "LAK, whole hole": 538.7}}, {"O": "atom 153", "neighbours_(and_how_many_O_each_metal_has)": "Ga at 1.89 Å (4 O), Ga at 1.90 Å (4 O), Ga at 2.00 Å (5 O)", "initial-state_shift_in_r²SCAN_eV": 0.81, "cross-section_in_Mb_at_every_0.5_eV_from_528_eV": {"r²SCAN, whole hole": "0.00 0.00 0.00 0.00 0.00 0.00 0.00 0.01 0.04 0.13 0.41 0.89 1.23 1.12 0.84 0.72 0.77 1.03 1.36 1.31 0.93 0.68 0.58 0.57 0.60 0.61 0.54 0.46 0.36 0.32 0.29 0.28 0.29 0.29 0.30 0.29 0.28 0.30 0.34 0.37 0.37"}, "peaks_in_eV_(and_Mb)": {"r²SCAN, whole hole": "534.1 (1.24), 537.2 (1.40), 540.3 (0.61)", "r²SCAN, half a hole": "534.3 (1.04), 537.5 (1.56), 540.2 (0.92)", "LAK, whole hole": "534.0 (1.17), 537.1 (1.34), 540.2 (0.60)"}, "edge_eV": {"r²SCAN, whole hole": 532.78, "r²SCAN, half a hole": 532.81, "LAK, whole hole": 532.7}, "mean_energy_eV": {"r²SCAN, whole hole": 538.51, "r²SCAN, half a hole": 538.99, "LAK, whole hole": 538.47}}, {"O": "atom 159", "neighbours_(and_how_many_O_each_metal_has)": "Ga at 1.81 Å (4 O), Ga at 1.87 Å (4 O), Ga at 1.92 Å (5 O)", "initial-state_shift_in_r²SCAN_eV": -0.15, "cross-section_in_Mb_at_every_0.5_eV_from_528_eV": {"r²SCAN, whole hole": "0.00 0.00 0.00 0.00 0.00 0.00 0.00 0.03 0.09 0.17 0.34 0.61 0.85 0.97 1.03 0.94 0.86 0.78 0.74 0.82 0.86 0.76 0.64 0.55 0.56 0.60 0.61 0.56 0.55 0.59 0.61 0.60 0.58 0.52 0.46 0.40 0.34 0.32 0.33 0.36 0.38"}, "peaks_in_eV_(and_Mb)": {"r²SCAN, whole hole": "534.9 (1.03), 537.8 (0.87), 540.8 (0.62), 542.9 (0.61)", "r²SCAN, half a hole": "535.9 (1.05), 538.3 (1.05), 540.5 (0.76), 542.6 (0.76)", "LAK, whole hole": "534.9 (1.04), 537.8 (0.82), 540.7 (0.59), 543.0 (0.62)"}, "edge_eV": {"r²SCAN, whole hole": 532.77, "r²SCAN, half a hole": 532.79, "LAK, whole hole": 532.7}, "mean_energy_eV": {"r²SCAN, whole hole": 539.25, "r²SCAN, half a hole": 539.73, "LAK, whole hole": 539.23}}, {"O": "atom 96", "neighbours_(and_how_many_O_each_metal_has)": "Ga at 1.85 Å (5 O), Zn at 1.88 Å (4 O), Zn at 1.95 Å (4 O)", "initial-state_shift_in_r²SCAN_eV": -0.72, "cross-section_in_Mb_at_every_0.5_eV_from_528_eV": {"r²SCAN, whole hole": "0.00 0.00 0.00 0.00 0.00 0.01 0.03 0.07 0.17 0.35 0.57 0.80 0.99 1.11 1.11 0.91 0.78 0.82 0.90 0.88 0.72 0.53 0.47 0.48 0.46 0.47 0.53 0.53 0.43 0.37 0.37 0.39 0.40 0.39 0.40 0.40 0.39 0.35 0.33 0.34 0.37"}, "peaks_in_eV_(and_Mb)": {"r²SCAN, whole hole": "534.7 (1.14), 537.2 (0.92), 541.2 (0.54), 545.3 (0.41)", "r²SCAN, half a hole": "535.1 (1.25), 537.4 (1.08), 541.1 (0.68)", "LAK, whole hole": "534.7 (1.12), 537.0 (0.88), 541.2 (0.54), 545.2 (0.40)"}, "edge_eV": {"r²SCAN, whole hole": 532.25, "r²SCAN, half a hole": 532.27, "LAK, whole hole": 532.13}, "mean_energy_eV": {"r²SCAN, whole hole": 538.64, "r²SCAN, half a hole": 539.01, "LAK, whole hole": 538.55}}, {"O": "atom 158", "neighbours_(and_how_many_O_each_metal_has)": "Ga at 1.81 Å (4 O), Zn at 1.93 Å (4 O), Zn at 1.95 Å (4 O)", "initial-state_shift_in_r²SCAN_eV": -0.83, "cross-section_in_Mb_at_every_0.5_eV_from_528_eV": {"r²SCAN, whole hole": "0.00 0.00 0.00 0.00 0.00 0.02 0.07 0.17 0.28 0.44 0.60 0.66 0.69 0.80 0.90 0.92 0.99 0.98 0.85 0.71 0.65 0.66 0.63 0.59 0.59 0.61 0.60 0.55 0.47 0.38 0.35 0.37 0.39 0.40 0.38 0.35 0.36 0.40 0.40 0.39 0.42"}, "peaks_in_eV_(and_Mb)": {"r²SCAN, whole hole": "536.2 (1.01), 544.6 (0.40)", "r²SCAN, half a hole": "536.4 (1.12), 540.6 (0.80), 544.1 (0.50)", "LAK, whole hole": "535.6 (0.93), 544.4 (0.39)"}, "edge_eV": {"r²SCAN, whole hole": 531.87, "r²SCAN, half a hole": 531.87, "LAK, whole hole": 531.78}, "mean_energy_eV": {"r²SCAN, whole hole": 538.78, "r²SCAN, half a hole": 539.17, "LAK, whole hole": 538.74}}, {"O": "atom 144", "neighbours_(and_how_many_O_each_metal_has)": "Ga at 1.84 Å (4 O), Ga at 1.90 Å (4 O), Ga at 1.90 Å (5 O)", "initial-state_shift_in_r²SCAN_eV": 0.3, "cross-section_in_Mb_at_every_0.5_eV_from_528_eV": {"r²SCAN, whole hole": "0.00 0.00 0.00 0.00 0.00 0.00 0.00 0.00 0.02 0.10 0.33 0.66 0.97 1.07 0.97 0.99 1.00 0.93 0.86 0.79 0.72 0.67 0.61 0.55 0.56 0.63 0.67 0.67 0.61 0.50 0.42 0.43 0.49 0.51 0.45 0.38 0.38 0.40 0.37 0.34 0.37"}, "peaks_in_eV_(and_Mb)": {"r²SCAN, whole hole": "534.4 (1.08), 535.8 (1.00), 541.3 (0.68), 544.3 (0.52)", "r²SCAN, half a hole": "536.5 (1.03), 541.5 (0.84), 544.1 (0.67)", "LAK, whole hole": "534.3 (1.03), 535.5 (0.98), 541.2 (0.64), 544.3 (0.50)"}, "edge_eV": {"r²SCAN, whole hole": 532.85, "r²SCAN, half a hole": 532.93, "LAK, whole hole": 532.76}, "mean_energy_eV": {"r²SCAN, whole hole": 539.16, "r²SCAN, half a hole": 539.64, "LAK, whole hole": 539.11}}, {"O": "atom 106", "neighbours_(and_how_many_O_each_metal_has)": "Ga at 1.81 Å (4 O), Ga at 1.86 Å (4 O), Zn at 1.91 Å (4 O)", "initial-state_shift_in_r²SCAN_eV": 0.58, "cross-section_in_Mb_at_every_0.5_eV_from_528_eV": {"r²SCAN, whole hole": "0.00 0.00 0.00 0.00 0.00 0.00 0.00 0.00 0.01 0.05 0.17 0.39 0.66 0.95 1.20 1.34 1.39 1.36 1.30 1.14 0.82 0.58 0.51 0.54 0.55 0.49 0.40 0.35 0.33 0.32 0.30 0.27 0.27 0.28 0.31 0.33 0.34 0.35 0.37 0.36 0.33"}, "peaks_in_eV_(and_Mb)": {"r²SCAN, whole hole": "536.1 (1.39), 539.8 (0.56)", "r²SCAN, half a hole": "537.4 (1.74), 546.6 (0.42)", "LAK, whole hole": "536.0 (1.39), 539.7 (0.55)"}, "edge_eV": {"r²SCAN, whole hole": 533.21, "r²SCAN, half a hole": 533.43, "LAK, whole hole": 533.13}, "mean_energy_eV": {"r²SCAN, whole hole": 538.65, "r²SCAN, half a hole": 539.16, "LAK, whole hole": 538.58}}, {"O": "atom 89", "neighbours_(and_how_many_O_each_metal_has)": "Ga at 1.86 Å (4 O), Ga at 1.87 Å (4 O), Ga at 1.91 Å (4 O)", "initial-state_shift_in_r²SCAN_eV": 0.36, "cross-section_in_Mb_at_every_0.5_eV_from_528_eV": {"r²SCAN, whole hole": "0.00 0.00 0.00 0.00 0.00 0.00 0.00 0.00 0.02 0.08 0.24 0.52 0.83 1.11 1.23 1.26 1.12 0.97 0.94 0.92 0.77 0.59 0.54 0.51 0.47 0.48 0.49 0.47 0.49 0.53 0.55 0.56 0.53 0.48 0.44 0.41 0.39 0.38 0.36 0.32 0.31"}, "peaks_in_eV_(and_Mb)": {"r²SCAN, whole hole": "535.3 (1.26), 543.4 (0.56)", "r²SCAN, half a hole": "537.2 (1.29), 543.1 (0.67)", "LAK, whole hole": "535.2 (1.26), 543.4 (0.54)"}, "edge_eV": {"r²SCAN, whole hole": 533.02, "r²SCAN, half a hole": 533.05, "LAK, whole hole": 532.95}, "mean_energy_eV": {"r²SCAN, whole hole": 539.08, "r²SCAN, half a hole": 539.54, "LAK, whole hole": 539.04}}], "mean_spectrum_of_those_atoms": {"cross-section_in_Mb_at_every_0.5_eV_from_528_eV": {"r²SCAN, whole hole": "0.00 0.00 0.00 0.00 0.00 0.00 0.01 0.04 0.08 0.18 0.37 0.65 0.89 1.03 1.06 1.02 0.98 0.96 0.96 0.92 0.79 0.68 0.61 0.57 0.57 0.57 0.55 0.51 0.46 0.43 0.41 0.40 0.40 0.40 0.38 0.36 0.35 0.35 0.35 0.36 0.36", "r²SCAN, half a hole": "0.00 0.00 0.00 0.00 0.00 0.01 0.02 0.05 0.10 0.19 0.32 0.47 0.66 0.83 0.94 1.00 1.04 1.07 1.11 1.14 1.05 0.92 0.82 0.76 0.76 0.76 0.72 0.66 0.60 0.55 0.51 0.50 0.51 0.50 0.46 0.43 0.42 0.42 0.41 0.41 0.42", "LAK, whole hole": "0.00 0.00 0.00 0.00 0.00 0.00 0.02 0.04 0.10 0.20 0.41 0.67 0.89 1.02 1.05 1.01 0.95 0.93 0.92 0.86 0.73 0.64 0.58 0.55 0.55 0.55 0.52 0.48 0.44 0.41 0.40 0.39 0.39 0.39 0.38 0.35 0.34 0.35 0.35 0.35 0.36"}, "peaks_in_eV_(and_Mb)": {"r²SCAN, whole hole": "534.8 (1.06)", "r²SCAN, half a hole": "537.4 (1.14)", "LAK, whole hole": "534.9 (1.06)"}, "edge_eV": {"r²SCAN, whole hole": 532.73, "r²SCAN, half a hole": 532.75, "LAK, whole hole": 532.65}, "mean_energy_eV": {"r²SCAN, whole hole": 538.85, "r²SCAN, half a hole": 539.31, "LAK, whole hole": 538.81}}, "run_times": ["r²SCAN ground state, with core levels and field gradients, in VASP (168 atoms): 568 s on 16 vCPUs (AMD EPYC).", "r²SCAN single point with a core hole, and its absorption at that density, in VASP, 8 runs (168 atoms): 1,166 to 1,684 s each on 16 vCPUs (AMD EPYC, Intel Xeon).", "r²SCAN single point with half a core hole, and its absorption at that density, in VASP, 8 runs (168 atoms): 1,122 to 2,227 s each on 16 vCPUs (AMD EPYC, Intel Xeon).", "LAK single point with a core hole, and its absorption at that density, in VASP, 8 runs (168 atoms): 1,213 to 2,905 s each on 16 vCPUs (AMD EPYC, Intel Xeon).", "LAK ground state, with core levels and field gradients, in VASP (168 atoms): 659 s on 16 vCPUs (Intel Xeon)."]}